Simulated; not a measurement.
{"formula": "YRh2Sn", "space_group": "P6_3/mmc", "property": "relaxed structure and formation energy", "method": {"name": "r²SCAN", "program": "dft", "known_error": "On alloys and other crystals with few anions or none in our tests, it missed measured formation enthalpies by 0.05 eV per atom and volumes by 1.5% on average. Its competing phases and elements may have used any of our builds. Put on one zero, their energies agreed within 0.13 meV per atom in nine of ten, but about one magnetic run in fifty ended in another state."}, "notes": ["A learned potential took the relaxation's first steps, and DFT finished it. No distortion of lower symmetry was looked for, except any that an order of spins or orbitals brings, so the crystal may be unstable against one.", "In our tests the cohesive energies of 22 transition metals missed by 0.4 eV per atom on average, and a compound carries its elements' errors in proportion.", "The states at the Fermi level are averaged over about 0.1 eV.", "The formation energy is relative to hcp Y (ferromagnetic in r²SCAN, unlike the real metal; the moments lower that metal by about 40 meV per Y atom), fcc Rh and grey Sn.", "r²SCAN puts grey tin, the reference for Sn, about 0.1 eV per atom too far below white tin, the metal (against the real difference in Mehl et al., arXiv:2010.07168). So a metal's formation energy can be about 0.1 eV too high for each Sn atom, as our fit to measured intermetallics also finds, with a wide scatter. That changes its energy above the hull only where elemental Sn is a competing phase."], "structure": {"cell": {"a": 4.457, "c": 8.997}, "sites": [["Y", "2c", "1/3", "2/3", 0.25], ["Rh", "4f", "1/3", "2/3", 0.5829], ["Sn", "2a", 0, 0, 0]], "relaxed_in": "r²SCAN", "before_relaxation": {"source": "a calculated one from the Alexandria database", "space_group": "P6_3/mmc", "cell": {"a": 4.498, "c": 9.008}, "sites": [["Y", "2c", "1/3", "2/3", 0.25], ["Rh", "4f", "1/3", "2/3", 0.5851], ["Sn", "2a", 0, 0, 0]]}}, "values": {"formation_energy_eV_per_atom": -0.782, "energy_above_hull_meV_per_atom": 39, "cohesive_energy_eV_per_atom": 5.35, "band_gap_eV": 0.0, "states_at_fermi_level_per_eV_per_atom": 0.62, "unenhanced_sommerfeld_coefficient_mJ_per_K2_per_mol_of_atoms": 1.47, "density_g_per_cm3": 8.87, "volume_Å3_per_atom": 19.35, "magnetic_order": "none", "formation_energy_with_spin_orbit_eV_per_atom": -0.779, "band_gap_with_spin_orbit_eV": 0.0, "states_at_fermi_level_with_spin_orbit_per_eV_per_atom": 0.63, "dimensions_of_bonding": 3, "is_polar": false, "nearest_neighbours_Å": {"Rh–Sn": 2.68, "Y–Rh": 2.98}, "neighbours": {"Y": "8 Rh (6 at 2.98 and 2 at 3.00 Å) and 6 Sn at 3.42 Å", "Rh": "3 Sn at 2.68 Å, 4 Rh (3 at 2.97 and 1 at 3.01 Å) and 4 Y (3 at 2.98 and 1 at 3.00 Å)", "Sn": "6 Rh at 2.68 Å and 6 Y at 3.42 Å"}, "lowest_mixture_of_other_formulas": [{"formula": "Y4Rh7Sn6", "space_group": "Im-3m", "share_of_atoms": 0.607, "formation_energy_eV_per_atom": -0.865, "structure_is_by_analogy": true}, {"formula": "YRh2", "space_group": "Fd-3m", "share_of_atoms": 0.268, "formation_energy_eV_per_atom": -0.774, "structure_is_from": "the Materials Project"}, {"formula": "YRh4Sn2", "space_group": "Pnma", "share_of_atoms": 0.125, "formation_energy_eV_per_atom": -0.653, "structure_is_by_analogy": true}], "energy_above_that_mixture_meV_per_atom": 32}, "notes_on_the_results": {"notes": ["The values with spin–orbit coupling rest on a further run, with no atom moved. All the others leave it out. The coupling's change in the states at the Fermi level is only rough, above all near a band's edge, since its tetrahedra aren't corrected for the bands' curvature.", "The hull is built from a list of measured and predicted phases of these elements, in the same method. Most of those were relaxed by a learned potential and then loosely by DFT, which in a few left the potential's cell as it was. Where a further search of such a phase's structure and magnetic order ended lower and lowers the hull, that result counts.", "The crystal lies 39 meV per atom above another structure of this formula, one from OQMD in space group I4/mmm. That structure has a formation energy of −0.821 eV per atom and 18.0 Å³ per atom, and is listed with 4 atoms in its primitive cell.", "No lower state came from starting with parallel or opposed spins."]}, "run_times": {"relaxation_and_ground_state": ["The learned potential PET-MAD, first guess at the structure, which DFT may not use (8 atoms): 9 s on 4 vCPUs (Intel Xeon).", "r²SCAN single point, 9 runs (8 atoms): from 11 s (75 k-points, spin-polarised) to 22 s (256 k-points, spin-polarised, light settings) on 4 vCPUs (Intel Xeon), summing to 2.6 min.", "r²SCAN single point, 2 runs (16 atoms, 128 k-points, spin-polarised, light settings): 18 to 32 s each on 16 vCPUs (Intel Xeon).", "r²SCAN relaxation (8 atoms, 405 k-points, 6 steps): 21 s on 4 vCPUs (Intel Xeon).", "r²SCAN single point with band energies (8 atoms, 405 k-points, bands at 147 k-points): 26 s on 4 vCPUs (Intel Xeon).", "r²SCAN single point with density of states (8 atoms, 196 k-points, 1,568-point k-mesh for the density of states): 21 s on 4 vCPUs (Intel Xeon).", "r²SCAN+SOC single point with density of states (8 atoms, 196 k-points, 1,568-point k-mesh for the density of states): 30 s on 16 vCPUs (Intel Xeon).", "Together these used 37 vCPU-minutes."]}}